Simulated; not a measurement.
{"formula": "CaH2", "space_group": "Pnma", "property": "relaxed structure and ground state", "method": {"name": "r²SCAN+D3", "program": "dft", "in_general": "The crystal is relaxed with density functional theory in a plane-wave PAW code, using r²SCAN+D3, with spin. That is r²SCAN, a meta-GGA functional, with the D3(BJ) correction for dispersion forces. DFT starts from a learned potential's guess (PET-MAD or PET-OMat) where that lies near the starting structure, and from the starting structure too where the guess goes far. A few collinear magnetic orders are tried wherever a moment survives, and the relaxation keeps the starting symmetry unless such an order lowers it. All this is at 0 K, for perfectly ordered crystals, without zero-point energy, spin–orbit coupling or a Hubbard U. D3 adds an attraction between pairs of atoms, whose strength goes by their elements and their numbers of neighbours. It is used with Becke–Johnson damping and without its three-body term. D4 has one, but its pair terms differ too, since they depend on charges and have other fitted numbers. In the binding between layers, chains or molecules, that difference outweighed the triples in about half of 38 crystals that we compared. For some elements the pairs' strength can change abruptly with the number of neighbours, which put steps of up to 75 meV per atom in the energies of their measured crystals as we scaled the cells. Such steps turned up with Cr, Mn, Fe, Co, Ni, Ge, Mo, Tc, Ru, Pd, In, Sn, W, Re, Tl and Pb, though seldom with some of them."}, "structure": {"cell": {"a": 5.838, "b": 3.53, "c": 6.717}, "sites": [["Ca", "4c", 0.2394, 0.25, 0.1114], ["H", "4c", 0.3551, 0.25, 0.428], ["H", "4c", 0.4738, 0.25, 0.823]], "relaxed_in": "r²SCAN+D3", "starting_structure": "a measured one from the Crystallography Open Database", "before_relaxation": {"space_group": "Pnma", "cell": {"a": 5.97, "b": 3.602, "c": 6.834}, "sites": [["Ca", "4c", 0.2396, 0.25, 0.1099], ["H", "4c", 0.362, 0.25, 0.428], ["H", "4c", 0.471, 0.25, 0.828]]}}, "values": {"volume_Å3_per_atom": 11.53, "density_g_per_cm3": 2.02, "formation_energy_eV_per_atom": -0.713, "band_gap_eV": 3.51, "least_direct_gap_eV": 4.23, "magnetic_order": "none"}, "measured": ["Measured at 150 K: a = 5.970 Å, b = 3.602 Å and c = 6.834 Å (Lang et al., Journal of the American Chemical Society, 2010; COD 4103660). The relaxed volume is 5.8% smaller. In the measured cell, the relaxed fractional coordinates put every atom within 0.05 Å of its measured place."], "notes_on_the_results": {"notes": ["Relaxed CaH₂: space group Pnma, 12 atoms in the primitive cell, 11.53 Å³ per atom, 2.02 g/cm³", "Neighbours: Ca has 9 H at 2.22 to 2.59 Å. H1 has 4 Ca (2 at 2.22, 1 at 2.23 and 1 at 2.26 Å). H2 has 5 Ca (1 at 2.37, 2 at 2.47 and 2 at 2.59 Å). The shortest Ca–Ca distance is 3.46 Å.", "Formation energy: −0.713 eV per atom, from fcc Ca (space group Fm-3m) and H₂ molecules.", "Magnetism: no moments survive from a start with parallel spins.", "Band gap (r²SCAN+D3): 3.51 eV, indirect, from a point near k = (0.33, 0, 0) to a point near k = (0.43, 0.38, 0). The least direct gap is 4.23 eV, at a point near k = (0.2, 0, 0.31). Here k is in the reciprocal axes of the conventional cell."]}, "run_times": {"this_calculation": ["r²SCAN+D3 single point, 2 runs (12 atoms): 8 s (60 k-points, spin-polarised) and 10 s (280 k-points) on 4 vCPUs (Intel Xeon).", "r²SCAN+D3 relaxation (12 atoms, 60 k-points, 6 steps): 8 s on 4 vCPUs (Intel Xeon).", "r²SCAN+D3 single point with band energies, 3 runs (12 atoms, 60 k-points): from 6 s (bands at 13 k-points) to 12 s (bands at 100 k-points) on 4 vCPUs (Intel Xeon), summing to 25 s.", "s-dftd3, D3 dispersion energies at several volumes (12 atoms): 1 s on 4 vCPUs (AMD EPYC).", "Together these used 3.5 vCPU-minutes."]}}